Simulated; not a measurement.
{"formula": "BiInTe2", "space_group": "R3m", "property": "point defect", "of": {"defect": "In on Bi's site"}, "method": {"name": "r²SCAN+rVV10 supercell at one k-point, searched from several starting structures in PBEsol, corrected for its size, and set against HSE06's band edges", "program": "VASP 6.6.1, with our DFT code for the band edges and the permittivity, and pydefect 0.10.1 for the correction", "known_error": "This sort of defect wasn't checked systematically, but donors' levels deeper than 0.1 eV were 0.4 eV from measured ones on average, and anion vacancies' 0.6 eV; formation energies were 0.5 eV off for Schottky and Frenkel pairs, nearly all in halides, and a like calculation of neutral oxygen vacancies was 0.8 eV off; those tests had no host whose gap r²SCAN closes."}, "notes": ["Charges from 0 to −2 were calculated, in a supercell of 48 atoms whose images lie 12.3 Å apart. There, at one mean-value k-point, away from Γ, VASP relaxed eight defect structures with PBEsol, and then, with r²SCAN+rVV10, the best at each charge that the defect held. A relaxation stops, often at its first step in the second functional, once it is predicted to gain under 4 meV more in the first or 8 meV in the second, and that gain is counted. One that runs out of steps may have up to 50 meV left. The size correction (after Kumagai and Oba) uses a static permittivity of 74 to 154 by axis, from our DFT code's perturbation theory with r²SCAN. That functional gives this crystal next to no gap, so the permittivity is a rough one, from a coarse k-mesh that avoids the points of high symmetry.", "Only the nearest neighbours are listed, so longer bonds may be left out."], "caution": "Some of these results are doubtful; see the notes after them.", "structure": {"cell": {"a": 4.412, "c": 24.324}, "sites": [["Bi", "3a", 0, 0, 0], ["In", "3a", 0, 0, 0.1724], ["Te", "3a", 0, 0, 0.4075], ["Te", "3a", 0, 0, 0.5879]], "relaxed_in": "r²SCAN+rVV10", "starting_structure": "a calculated one from the Alexandria database"}, "values": {"host_band_gap_eV": 0.15, "stable_charges": [0], "further_charges_may_be_stable": true, "transition_levels": [], "formation_energy_with_fermi_level_at_valence_band_top_eV": {"0": 0.01}, "formation_energy_with_fermi_level_in_mid_gap_eV": 0.01, "growth_for_these_energies": {"favours_the_defect": "most", "chemical_potentials_from_elements_at_0_K_eV": {"In": -0.46, "Bi": -0.04}, "in_equilibrium_with": ["the phases into which the crystal would decompose, in its place", "solid Bi₂Te₃ from the Materials Project", "solid InTe (structure by analogy)", "solid BiInTe from OQMD"]}}, "ground_state": {"method": "r²SCAN+rVV10", "program": "our DFT code", "energy_above_hull_meV_per_atom": 90, "magnetic_order": "none"}, "notes_on_the_results": {"notes": ["The perfect crystal gains by a distortion that a defect or a carrier set off in another calculation, so it is probably unstable at 0 K, and these numbers are for the undistorted form.", "Aligned by the mean electrostatic potential, HSE06's valence-band top lies 0.08 eV below r²SCAN+rVV10's, and its conduction-band bottom 0.10 eV above r²SCAN+rVV10's, whose bands overlap by 0.03 eV with the supercell's settings. Since its bands meet or nearly do, r²SCAN+rVV10's edges needn't be the same states as HSE06's, so whatever rests on them is rough. Spin–orbit coupling is left out, and may narrow that gap by up to about 1 eV. Unless it is said below, a deep level stays put while those edges move, so its depth changes by that edge's shift.", "The defect is neutral at every Fermi level, with no level in the gap.", "At a charge of 0, it has 6 Te at 3.00 to 3.12 Å, where Bi had 6 Te at 3.12 to 3.19 Å.", "These energies put the crystal 90 meV per atom above its competing phases of other formulas, so it is taken as level with them, which narrows the chemical potentials' range or fixes them.", "No run was made at a positive charge, since the search stops where PBEsol shows no level of the defect's own for more holes, so such a state isn't ruled out.", "No growth is in equilibrium with so unstable a crystal. Its own atoms' chemical potentials are on average 0.09 eV higher than those that are used, and one element's may be many times that, which would shift the formation energies, but not the levels.", "The remaining notes are on the crystal's structure and ground state.", "Another structure of this formula, one built by analogy with a form of TlBiTe₂, in space group R-3m, lies 45 meV per atom below the crystal.", "The ground state's bands, in r²SCAN+rVV10, touch or overlap only slightly, and that functional can close a real gap."]}, "run_times": {"this_property": ["Our DFT code, r²SCAN single point, 2 runs (4 atoms): 5 s (75 k-points) and 28 s (1,728 k-points) on 4 vCPUs (AMD EPYC).", "Our DFT code, r²SCAN single point with band energies, 3 runs (4 atoms): from 10 s (392 k-points, bands at 11 k-points) to 20 s (392 k-points, bands at 181 k-points) on 4 vCPUs, summing to 42 s.", "Our DFT code, r²SCAN single point with band energies (4 atoms, 392 k-points, bands at 612 k-points): 17 s on 16 vCPUs (AMD EPYC).", "Our DFT code, HSE06 single point with band energies, 3 runs (4 atoms, 108 k-points): from 23 s (bands at 3 k-points) to 55 s (bands at 6 k-points) on 16 vCPUs (Intel Xeon), summing to 1.9 min.", "Our DFT code, r²SCAN DFPT permittivity and Born charges with their ground state (4 atoms, 64 k-points): 2.5 min on 4 vCPUs (Intel Xeon).", "Our DFT code, r²SCAN DFPT Γ-point phonons with their ground state (4 atoms, 64 k-points): 5.5 min on 4 vCPUs (Intel Xeon).", "pydefect, finite-size charge corrections, 5 runs: 2 to 4 s each on 4 vCPUs (Intel Xeon), summing to 17 s.", "Its runs, timed or not, include those on the perfect crystal, and any on an element, but not those behind its hull of competing phases."]}}